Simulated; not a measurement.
{"formula": "Ta2CoP", "space_group": "Amm2", "property": "relaxed structure and formation energy", "method": {"name": "r²SCAN", "program": "dft", "known_error": "On magnetic metals in our tests, it missed measured formation enthalpies by 0.08 eV per atom and volumes by 2% on average. Its competing phases and elements may have used any of our builds. Put on one zero, their energies agreed within 0.13 meV per atom in nine of ten, but about one magnetic run in fifty ended in another state."}, "notes": ["A learned potential took the relaxation's first steps, and DFT finished it. No distortion of lower symmetry was looked for, except any that an order of spins or orbitals brings, so the crystal may be unstable against one.", "The values with spin–orbit coupling rest on a further run, with no atom moved and the spins started along c. All the others leave it out.", "The hull is built from a list of measured and predicted phases of these elements, in the same method. Most of those were relaxed by a learned potential and then loosely by DFT, which in a few left the potential's cell as it was.", "In our tests the cohesive energies of 22 transition metals missed by 0.4 eV per atom on average, and a compound carries its elements' errors in proportion.", "The states at the Fermi level are averaged over about 0.1 eV.", "A label such as Ta1 counts that element's sites, in the structure's order.", "The formation energy is relative to bcc Ta, ferromagnetic fcc Co (lower in r²SCAN than its usual form) and black P (measured enthalpies usually start from red P or else from white P, which lies higher).", "r²SCAN puts the magnetic metals Cr, Fe and Co too low in energy beside many of their compounds, so one that has been made can seem unstable, most of all where that element is among its competing phases. In our tests, the formation energies of CoSb, Co₂P, Zr₂Co, HfCo₂, FeGe, FeSi and Cr₃Si lay about 0.1 to 0.2 eV per atom above measured ones, but those of Pt's alloys with Cr or Fe (CrPt₃, FePt, FePt₃ and Fe₃Pt) lay about as far below."], "caution": "Some of these results are doubtful; see the notes after them.", "structure": {"cell": {"a": 3.479, "b": 3.461, "c": 9.438}, "sites": [["Ta", "2a", 0, 0, 0], ["Ta", "2b", 0.5, 0, 0.3076], ["Co", "2a", 0, 0, 0.7255], ["P", "2b", 0.5, 0, 0.5847]], "relaxed_in": "r²SCAN", "before_relaxation": {"source": "a calculated one from the Alexandria database", "space_group": "Amm2", "cell": {"a": 3.52, "b": 3.445, "c": 9.533}, "sites": [["Ta", "2a", 0, 0, 0], ["Ta", "2b", 0.5, 0, 0.31], ["Co", "2a", 0, 0, 0.7255], ["P", "2b", 0.5, 0, 0.5863]]}}, "values": {"formation_energy_eV_per_atom": -0.601, "energy_above_hull_meV_per_atom": 92, "cohesive_energy_eV_per_atom": 6.61, "band_gap_eV": 0.0, "states_at_fermi_level_per_eV_per_atom": 0.8, "unenhanced_sommerfeld_coefficient_mJ_per_K2_per_mol_of_atoms": 1.88, "density_g_per_cm3": 13.2, "volume_Å3_per_atom": 14.21, "magnetic_order": "antiferromagnetic", "kind_of_order_is_decided_in_this_method": true, "net_moment_μB_per_formula_unit": 0.0, "formation_energy_with_spin_orbit_eV_per_atom": -0.604, "band_gap_with_spin_orbit_eV": 0.0, "states_at_fermi_level_with_spin_orbit_per_eV_per_atom": 0.81, "dimensions_of_bonding": 3, "is_polar": true, "nearest_neighbours_Å": {"Co–P": 2.19, "Ta–Co": 2.57, "Ta–P": 2.58}, "neighbours": {"Ta1": "4 P at 2.58 Å, 3 Co (1 at 2.59 and 2 at 2.74 Å) and 10 Ta at 3.05 to 3.48 Å", "Ta2": "4 Co at 2.57 Å, 3 P (1 at 2.61 and 2 at 2.72 Å) and 10 Ta at 3.05 to 3.48 Å", "Co": "2 P at 2.19 Å (105° apart) and 7 Ta (4 at 2.57, 1 at 2.59 and 2 at 2.74 Å)", "P": "2 Co at 2.19 Å (105° apart) and 7 Ta (4 at 2.58, 1 at 2.61 and 2 at 2.72 Å)"}, "shortest_distances_of_other_pairs_Å": {"Co–Co": 3.46}, "lowest_mixture_of_other_formulas": [{"formula": "Ta4CoP", "space_group": "I422", "share_of_atoms": 0.5, "formation_energy_eV_per_atom": -0.586, "structure_is_by_analogy": true}, {"formula": "TaCoP", "space_group": "Pnma", "share_of_atoms": 0.5, "formation_energy_eV_per_atom": -0.799, "structure_is_from": "the Materials Project"}], "energy_above_that_mixture_meV_per_atom": 92}, "notes_on_the_results": {"notes": ["Through its 4 P, Ta1 shares edges with 6 Ta, and corners with 12 Ta (Ta–P–Ta 72 to 144°). Through its 3 P, Ta2 shares edges with 2 Ta, and corners with 14 Ta (Ta–P–Ta 72 to 141°). That count leaves out Co.", "Another structure of this formula, one from OQMD in space group P2_1/m, lies 70 meV per atom below the crystal. That structure has a formation energy of −0.671 eV per atom and 14.2 Å³ per atom, and is listed with 8 atoms in its primitive cell. On its own mesh of k-points, that structure's gap is zero in r²SCAN (a full calculation may find another magnetic order, and a gap that differs by about 1 eV).", "DFT often gives a metal weak moments that the real one lacks, so this one's may not be real."]}, "run_times": {"relaxation_and_ground_state": ["The learned potential PET-OMat, first guess at the structure, which DFT may not use (4 atoms): 9 s on 4 vCPUs (AMD EPYC).", "r²SCAN single point, 10 runs: from 7 s (4 atoms, 160 k-points, spin-polarised) to 67 s (8 atoms, 288 k-points, spin-polarised, light settings) on 4 vCPUs, summing to 4.4 min.", "r²SCAN single point, 2 runs (spin-polarised): 26 s (16 atoms, 144 k-points, light settings) and 57 s (8 atoms, 1,920 k-points) on 16 vCPUs (Intel Xeon).", "r²SCAN relaxation, 6 runs: from 14 s (4 atoms, 672 k-points, spin-polarised, 5 steps) to 41 s (4 atoms, 3,840 k-points, 6 steps) on 16 vCPUs (Intel Xeon), summing to 2.4 min.", "r²SCAN single point with band energies (8 atoms, 1,920 k-points, bands at 330 k-points, spin-polarised): 73 s on 16 vCPUs (Intel Xeon).", "r²SCAN single point with density of states (8 atoms, 144 k-points, 1,152-point k-mesh for the density of states, spin-polarised): 32 s on 16 vCPUs (Intel Xeon).", "r²SCAN+SOC single point with density of states (8 atoms, 144 k-points, 1,152-point k-mesh for the density of states): 33 s on 16 vCPUs (Intel Xeon).", "Together these used 1.9 vCPU-hours."]}}